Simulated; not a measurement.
{"formula": "PtAl3", "space_group": "P2_1/m", "property": "relaxed structure and formation energy", "method": {"name": "r²SCAN", "program": "dft", "known_error": "On alloys and other crystals with few anions or none in our tests, it missed measured formation enthalpies by 0.05 eV per atom and volumes by 1.5% on average. Its competing phases and elements may have used any of our builds. Put on one zero, their energies agreed within 0.13 meV per atom in nine of ten, but about one magnetic run in fifty ended in another state."}, "notes": ["The values with spin–orbit coupling rest on a further run, with no atom moved. All the others leave it out.", "The hull is built from a list of measured and predicted phases of these elements, in the same method. Most of those were relaxed by a learned potential and then loosely by DFT, which in a few left the potential's cell as it was.", "In our tests the cohesive energies of 22 transition metals missed by 0.4 eV per atom on average, and a compound carries its elements' errors in proportion.", "The states at the Fermi level are averaged over about 0.1 eV.", "A label such as Al1 counts that element's sites, in the structure's order.", "The formation energy is relative to fcc Pt and fcc Al."], "values": {"formation_energy_eV_per_atom": -0.676, "energy_above_hull_meV_per_atom": 57, "cohesive_energy_eV_per_atom": 4.79, "band_gap_eV": 0.0, "states_at_fermi_level_per_eV_per_atom": 0.24, "unenhanced_sommerfeld_coefficient_mJ_per_K2_per_mol_of_atoms": 0.56, "density_g_per_cm3": 7.03, "volume_Å3_per_atom": 16.3, "magnetic_order": "none", "formation_energy_with_spin_orbit_eV_per_atom": -0.672, "band_gap_with_spin_orbit_eV": 0.0, "states_at_fermi_level_with_spin_orbit_per_eV_per_atom": 0.24, "dimensions_of_bonding": 3, "is_polar": false, "nearest_neighbours_Å": {"Pt–Al": 2.54}, "neighbours": {"Pt": "9 Al at 2.54 to 2.66 Å [tricapped trigonal prism]", "Al1": "3 Pt (1 at 2.54, 1 at 2.65 and 1 at 2.66 Å) and 10 Al at 3.02 to 3.15 Å", "Al2": "3 Pt (1 at 2.56, 1 at 2.59 and 1 at 2.61 Å) and 9 Al at 2.60 to 3.19 Å"}, "shortest_distances_of_other_pairs_Å": {"Pt–Pt": 3.79}, "lowest_mixture_of_other_formulas": [{"formula": "Pt8Al21", "space_group": "I4_1/a", "share_of_atoms": 0.906, "formation_energy_eV_per_atom": -0.809, "structure_is_from": "the Materials Project"}, {"formula": "Al", "share_of_atoms": 0.094}], "energy_above_that_mixture_meV_per_atom": 57}, "structure": {"cell": {"a": 3.795, "b": 7.82, "c": 4.755, "beta": 112.45}, "sites": [["Pt", "2e", 0.2152, 0.25, 0.444], ["Al", "2e", 0.9169, 0.25, 0.8675], ["Al", "4f", 0.3569, 0.5462, 0.7156]], "relaxed_in": "r²SCAN", "before_relaxation": {"source": "a calculated one from the Alexandria database", "space_group": "P2_1/m", "cell": {"a": 3.829, "b": 7.818, "c": 4.775, "beta": 111.8}, "sites": [["Pt", "2e", 0.2128, 0.25, 0.443], ["Al", "2e", 0.9102, 0.25, 0.8656], ["Al", "4f", 0.3561, 0.5458, 0.7172]]}}, "notes_on_the_results": {"notes": ["DFT reaches this structure both by itself and after a learned potential has taken the relaxation's first steps. No distortion of lower symmetry was looked for, except any that an order of spins or orbitals brings, so the crystal may be unstable against one.", "Another structure of this formula, one built by analogy with a form of NiAl₃, in space group Pnma, lies 22 meV per atom below the crystal. That structure has a formation energy of −0.698 eV per atom and 16.3 Å³ per atom, and is listed with 16 atoms in its primitive cell. On its own mesh of k-points, that structure's gap is zero in r²SCAN.", "No moments survive from a start with parallel spins."]}, "run_times": {"relaxation_and_ground_state": ["The learned potential PET-MAD, first guess at the structure, which DFT may not use (8 atoms): 11 s on 4 vCPUs (AMD EPYC).", "r²SCAN single point, 4 runs (8 atoms): from 7 s (90 k-points, spin-polarised) to 13 s (264 k-points, spin-polarised, light settings) on 4 vCPUs (AMD EPYC), summing to 37 s.", "r²SCAN single point (8 atoms, 700 k-points): 6 s on 16 vCPUs (AMD EPYC).", "r²SCAN relaxation, 2 runs (8 atoms): 10 s (288 k-points, 9 steps) and 15 s (700 k-points, 6 steps) on 16 vCPUs (AMD EPYC).", "r²SCAN relaxation (8 atoms, 108 k-points, 5 steps): 11 s on 4 vCPUs (AMD EPYC).", "r²SCAN single point with band energies (8 atoms, 384 k-points, bands at 480 k-points): 11 s on 16 vCPUs (AMD EPYC).", "r²SCAN single point with density of states (8 atoms, 144 k-points, 1,152-point k-mesh for the density of states): 9 s on 16 vCPUs (AMD EPYC).", "r²SCAN+SOC single point with density of states (8 atoms, 144 k-points, 1,152-point k-mesh for the density of states): 17 s on 16 vCPUs (AMD EPYC).", "Together these used 22 vCPU-minutes."]}}